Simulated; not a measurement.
{"formula": "HoFeO3", "space_group": "Pnma", "property": "the electronic and static permittivities, Born charges and optical vibrations at Γ", "method": {"name": "the dielectric response, starting from the crystal as relaxed in r²SCAN+U (U = 2.5 eV on Fe)", "program": "our DFT code", "run_in": "r²SCAN+U, with HSE06's ε∞", "as_run": ["Our DFT code calculated the vibrations at Γ and the Born charges in r²SCAN+U, from the forces and the Berry phases with atoms moved, for the relaxed crystal, in its magnetic order. Perturbation theory here doesn't take that functional with spin, so the electronic permittivity is HSE06's, on the same structure. In our tests HSE06's electronic permittivity was 5% below the measured one in MnO, and 7 to 25% below PBEsol+U's in four oxides."], "by_quantity": ["birefringence: HSE06, on the structure from r²SCAN+U, of the electrons alone, at long wavelengths; in size", "electronic permittivity: HSE06, on the structure from r²SCAN+U", "refractive index: HSE06, on the structure from r²SCAN+U, of the electrons alone, at long wavelengths"], "in_general": "Perturbation theory gives the electronic permittivity and, except in most magnets, the Born charges. Where it can't take the ground state's functional, another stands in. Harmonic vibrations give the ions' part. Against measurements, r²SCAN's electronic permittivity was typically 5% off (HSE06's 2%), at worst 31% high or 66% low, and the top frequency 3%. Across 120 crystals, r²SCAN's static permittivity was typically 4% off below 20, and 21% above. Our DFT code gives the electrons' response and force constants. A repeat uses VASP. Our own scripts take slopes where runs give only forces or Berry phases, impose symmetry and sum rules, find the modes, and apply Gonze and Lee's formulas.", "caveats": ["Our PAW files hold the 4f electrons of Ho in the core, as those of a trivalent ion, so its 4f moments and levels are left out unless a method treats that shell by name."]}, "notes": ["Our DFT code calculated the vibrations at Γ and the Born charges in r²SCAN+U, from the forces and the Berry phases with atoms moved, for the relaxed crystal, in its magnetic order. Perturbation theory here doesn't take that functional with spin, so the electronic permittivity is HSE06's, on the same structure. In our tests HSE06's electronic permittivity was 5% below the measured one in MnO, and 7 to 25% below PBEsol+U's in four oxides."], "structure": {"cell": {"a": 5.586, "b": 7.601, "c": 5.25}, "sites": [["Ho", "4c", 0.0706, 0.25, 0.4796], ["Fe", "4a", 0, 0, 0], ["O", "4c", 0.4574, 0.25, 0.6166], ["O", "8d", 0.1948, 0.5597, 0.6916]], "relaxed_in": "r²SCAN+U (U = 2.5 eV on Fe)", "starting_structure": "a measured one from the Crystallography Open Database"}, "values": {"electronic_permittivity": "4.97 (in HSE06, on the structure from r²SCAN+U)", "static_permittivity": 23.5, "refractive_index": "2.228 (in HSE06, on the structure from r²SCAN+U)", "birefringence": "0.055 (in HSE06, on the structure from r²SCAN+U)", "lowest_optical_vibration_at_Γ_in_cm⁻¹": "78 (in r²SCAN+U)", "highest_vibration_at_Γ_without_the_longitudinal_shift_in_cm⁻¹": "654 (in r²SCAN+U)", "highest_vibration_at_Γ_with_the_longitudinal_shift_in_cm⁻¹": 671}, "notes_on_the_results": {"notes": ["Electronic permittivity ε∞, with the ions held: 5.09 along a, 4.84 along b and 4.97 along c, with a mean of 4.97. Well below the gap and above the vibrations, the mean gives a refractive index of 2.228, and the birefringence is 0.055.", "Born charges in e, as means over directions: Ho +3.83, Fe +3.94, O1 −2.60 (principal values −3.13, −2.76 and −1.91), O2 −2.59 (principal values −3.31, −2.33 and −2.11).", "Static permittivity, with the ions free and the cell held: 21.7 along a, 25.0 along b and 23.7 along c, with a mean of 23.5. Of the 18.5 that the ions add to the mean, 3.24 comes from the vibration at 154 cm⁻¹ (kinetic energy 55% O, 27% Ho and 18% Fe), 2.76 from that at 322 cm⁻¹ (52% Fe and 47% O) and 2.12 from that at 258 cm⁻¹ (72% Fe and 25% O). The polar vibrations' mean frequency, weighted by what each adds and taken over inverse squares, is 227 cm⁻¹.", "Optical vibrations at Γ, without the longitudinal shift, run from 78 to 654 cm⁻¹, and number 57. The lowest one's kinetic energy is 79% Ho and 13% O, and the highest one's 100% O. With the field that a long polar wave brings, the highest frequency in any direction is 671 cm⁻¹, and that vibration's kinetic energy is 81% O and 15% Fe.", "For comparison, the crystal was relaxed again and calculated wholly in PBEsol, with a U of 3.5 eV on Fe. Its volume there is 1.0% smaller. That gives a mean electronic permittivity of 6.40 and a static one of 26.7, with the lowest vibration at 73 cm⁻¹."]}, "run_times": {"this_calculation": ["Our DFT code, r²SCAN+U finite-difference Γ-point phonons with their ground state (20 atoms, 72 k-points, spin-polarised): 13 min on 16 vCPUs (Intel Xeon).", "Our DFT code, r²SCAN+U single point with Berry-phase polarisation, 18 runs (20 atoms, 144 k-points, spin-polarised): 73 s to 3.5 min each on 16 vCPUs, summing to 43 min.", "Our DFT code, HSE06 single point (20 atoms, 24 k-points, spin-polarised): 79 s on 16 vCPUs (AMD EPYC).", "Our DFT code, HSE06 DFPT permittivity and Born charges with their ground state (20 atoms, 24 k-points, spin-polarised): 8.4 min on 32 vCPUs (Intel Xeon).", "Our DFT code, PBEsol+U single point (20 atoms, 54 k-points, spin-polarised): 35 s on 4 vCPUs (Intel Xeon).", "Our DFT code, PBEsol+U single point (20 atoms, 200 k-points, spin-polarised): 12 s on 16 vCPUs (AMD EPYC).", "Our DFT code, PBEsol+U relaxation (20 atoms, 54 k-points, spin-polarised, 6 steps): 24 s on 16 vCPUs (AMD EPYC).", "Our DFT code, PBEsol+U single point with band energies, 2 runs (20 atoms, 200 k-points, spin-polarised): 12 s (bands at 5 k-points) and 24 s (bands at 101 k-points) on 16 vCPUs (AMD EPYC).", "Our DFT code, PBEsol+U DFPT Γ-point phonons, permittivity and Born charges with their ground state (20 atoms, 72 k-points, 288-point k-mesh for the field's response in a reduced basis, spin-polarised): 19 min on 16 vCPUs (Intel Xeon).", "Together these used 25 vCPU-hours."]}}